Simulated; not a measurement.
{"formula": "NH4BAsO4F", "space_group": "Cc", "property": "infrared spectrum", "method": {"name": "r²SCAN+rVV10, from the harmonic vibrations at Γ and the Born charges, with the response to a field in r²SCAN", "program": "dft", "known_error": "In our tests of r²SCAN on 200 measured infrared and Raman lines of 41 crystals, half of the frequencies were within 1.6% and nine in ten within 7%, soft ones worst, but no intensity was compared with a measurement."}, "notes": ["By symmetry, the optical modes are 34A′ + 35A″, seen in both Raman and infrared spectra.", "Only a few kinds of bond are examined in naming a mode's motion, so it may also stretch others.", "The lines are at their harmonic, transverse frequencies. Stability away from Γ wasn't calculated. Intensities are areas, averaged over directions and for a mole of the formula as it's written. A relative one has the largest as 100. Brackets give the direction of the field that is absorbed. Only the main shares of the kinetic energy are given.", "Harmonic stretches of bonds to H lie several per cent above the real ones.", "The remaining notes are on the crystal's structure and ground state.", "The gap in r²SCAN+rVV10 is typically 20 to 30% too narrow, by our tests."], "caution": "Some of these results are doubtful; see the notes after them.", "values": {"infrared_active_lines": 69, "strongest_line_cm-1": 900, "its_intensity_km_per_mol": 1258, "total_intensity_km_per_mol": 8977, "highest_polar_longitudinal_frequency_cm-1": 3496, "lines": [{"frequency_cm-1": 53, "symmetry": "A″ (∥ b)", "relative_intensity": 0, "raman_active": true, "kinetic_energy": "As 45%, O 40%"}, {"frequency_cm-1": 53, "symmetry": "A′ (⊥ b)", "relative_intensity": 0, "raman_active": true, "kinetic_energy": "As 47%, O 38%"}, {"frequency_cm-1": 81, "symmetry": "A″ (∥ b)", "relative_intensity": 0, "raman_active": true, "kinetic_energy": "As 45%, O 36%"}, {"frequency_cm-1": 126, "symmetry": "A″ (∥ b)", "relative_intensity": 0, "raman_active": true, "kinetic_energy": "O 33%, N 31%, F 20%"}, {"frequency_cm-1": 128, "symmetry": "A′ (⊥ b)", "relative_intensity": 0, "raman_active": true, "kinetic_energy": "O 57%, N 21%"}, {"frequency_cm-1": 144, "symmetry": "A″ (∥ b)", "relative_intensity": 0, "raman_active": true, "kinetic_energy": "O 63%, F 29%", "motion": "turns BO₃F groups"}, {"frequency_cm-1": 145, "symmetry": "A′ (⊥ b)", "relative_intensity": 0, "raman_active": true, "kinetic_energy": "N 35%, O 34%, F 19%"}, {"frequency_cm-1": 161, "symmetry": "A′ (⊥ b)", "relative_intensity": 0, "raman_active": true, "kinetic_energy": "F 42%, N 26%, O 22%"}, {"frequency_cm-1": 169, "symmetry": "A″ (∥ b)", "relative_intensity": 0, "raman_active": true, "kinetic_energy": "N 62%, H 18%", "motion": "shifts NH₄ groups"}, {"frequency_cm-1": 187, "symmetry": "A″ (∥ b)", "relative_intensity": 2, "raman_active": true, "kinetic_energy": "N 32%, F 30%, O 24%"}, {"frequency_cm-1": 190, "symmetry": "A′ (⊥ b)", "relative_intensity": 6, "raman_active": true, "kinetic_energy": "N 45%, O 21%, H 17%", "motion": "shifts NH₄ groups"}, {"frequency_cm-1": 236, "symmetry": "A′ (⊥ b)", "relative_intensity": 11, "raman_active": true, "kinetic_energy": "N 51%, O 19%", "motion": "shifts NH₄ groups"}, {"frequency_cm-1": 248, "symmetry": "A″ (∥ b)", "relative_intensity": 2, "raman_active": true, "kinetic_energy": "O 43%, F 31%"}, {"frequency_cm-1": 258, "symmetry": "A′ (⊥ b)", "relative_intensity": 2, "raman_active": true, "kinetic_energy": "F 34%, O 22%, N 19%"}, {"frequency_cm-1": 259, "symmetry": "A″ (∥ b)", "relative_intensity": 0, "raman_active": true, "kinetic_energy": "N 44%, H 20%, O 19%"}, {"frequency_cm-1": 268, "symmetry": "A′ (⊥ b)", "relative_intensity": 6, "raman_active": true, "kinetic_energy": "O 78%"}, {"frequency_cm-1": 273, "symmetry": "A″ (∥ b)", "relative_intensity": 4, "raman_active": true, "kinetic_energy": "O 54%, N 18%"}, {"frequency_cm-1": 292, "symmetry": "A′ (⊥ b)", "relative_intensity": 6, "raman_active": true, "kinetic_energy": "O 59%"}, {"frequency_cm-1": 299, "symmetry": "A″ (∥ b)", "relative_intensity": 1, "raman_active": true, "kinetic_energy": "O 57%, N 21%"}, {"frequency_cm-1": 347, "symmetry": "A′ (⊥ b)", "relative_intensity": 4, "raman_active": true, "kinetic_energy": "O 28%, H 25%, As 24%"}, {"frequency_cm-1": 356, "symmetry": "A″ (∥ b)", "relative_intensity": 11, "raman_active": true, "kinetic_energy": "H 35%, O 29%, As 17%"}, {"frequency_cm-1": 387, "symmetry": "A′ (⊥ b)", "relative_intensity": 0, "raman_active": true, "kinetic_energy": "H 46%, O 41%"}, {"frequency_cm-1": 388, "symmetry": "A″ (∥ b)", "relative_intensity": 11, "raman_active": true, "kinetic_energy": "H 41%, O 38%, As 15%"}, {"frequency_cm-1": 399, "symmetry": "A′ (⊥ b)", "relative_intensity": 0, "raman_active": true, "kinetic_energy": "O 56%, H 24%"}, {"frequency_cm-1": 401, "symmetry": "A″ (∥ b)", "relative_intensity": 0, "raman_active": true, "kinetic_energy": "O 66%, H 22%", "motion": "bends BO₃F groups"}, {"frequency_cm-1": 407, "symmetry": "A″ (∥ b)", "relative_intensity": 0, "raman_active": true, "kinetic_energy": "H 77%", "motion": "turns NH₄ groups"}, {"frequency_cm-1": 408, "symmetry": "A′ (⊥ b)", "relative_intensity": 0, "raman_active": true, "kinetic_energy": "H 77%, O 17%", "motion": "turns NH₄ groups"}, {"frequency_cm-1": 425, "symmetry": "A″ (∥ b)", "relative_intensity": 7, "raman_active": true, "kinetic_energy": "O 30%, As 24%, H 20%"}, {"frequency_cm-1": 427, "symmetry": "A′ (⊥ b)", "relative_intensity": 9, "raman_active": true, "kinetic_energy": "O 29%, As 25%, F 20%"}, {"frequency_cm-1": 454, "symmetry": "A″ (∥ b)", "relative_intensity": 2, "raman_active": true, "kinetic_energy": "H 81%", "motion": "turns NH₄ groups"}, {"frequency_cm-1": 454, "symmetry": "A′ (⊥ b)", "relative_intensity": 0, "raman_active": true, "kinetic_energy": "H 83%", "motion": "turns NH₄ groups"}, {"frequency_cm-1": 502, "symmetry": "A′ (⊥ b)", "relative_intensity": 4, "raman_active": true, "kinetic_energy": "O 73%, As 17%"}, {"frequency_cm-1": 506, "symmetry": "A″ (∥ b)", "relative_intensity": 0, "raman_active": true, "kinetic_energy": "O 72%, As 16%"}, {"frequency_cm-1": 574, "symmetry": "A′ (⊥ b)", "relative_intensity": 1, "raman_active": true, "kinetic_energy": "O 87%", "motion": "bends BO₃F groups"}, {"frequency_cm-1": 574, "symmetry": "A″ (∥ b)", "relative_intensity": 0, "raman_active": true, "kinetic_energy": "O 86%", "motion": "bends BO₃F groups"}, {"frequency_cm-1": 589, "symmetry": "A′ (⊥ b)", "relative_intensity": 3, "raman_active": true, "kinetic_energy": "O 55%, F 34%", "motion": "bends BO₃F groups"}, {"frequency_cm-1": 590, "symmetry": "A″ (∥ b)", "relative_intensity": 0, "raman_active": true, "kinetic_energy": "O 56%, F 33%", "motion": "bends BO₃F groups"}, {"frequency_cm-1": 806, "symmetry": "A″ (∥ b)", "relative_intensity": 4, "raman_active": true, "kinetic_energy": "O 70%, B 16%", "motion": "bends BO₃F groups"}, {"frequency_cm-1": 806, "symmetry": "A′ (⊥ b)", "relative_intensity": 6, "raman_active": true, "kinetic_energy": "O 70%, B 16%", "motion": "bends BO₃F groups"}, {"frequency_cm-1": 829, "symmetry": "A′ (⊥ b)", "relative_intensity": 5, "raman_active": true, "kinetic_energy": "O 72%", "motion": "bends BO₃F groups"}, {"frequency_cm-1": 830, "symmetry": "A″ (∥ b)", "relative_intensity": 0, "raman_active": true, "kinetic_energy": "O 73%", "motion": "bends BO₃F groups"}, {"frequency_cm-1": 893, "symmetry": "A′ (⊥ b)", "relative_intensity": 29, "raman_active": true, "kinetic_energy": "O 70%, B 18%", "motion": "stretches As–O"}, {"frequency_cm-1": 900, "symmetry": "A″ (∥ b)", "relative_intensity": 100, "raman_active": true, "kinetic_energy": "B 67%, O 32%", "motion": "stretches B–O antisymmetrically"}, {"frequency_cm-1": 904, "symmetry": "A′ (⊥ b)", "relative_intensity": 8, "raman_active": true, "kinetic_energy": "B 57%, O 39%", "motion": "stretches B–O antisymmetrically"}, {"frequency_cm-1": 922, "symmetry": "A″ (∥ b)", "relative_intensity": 6, "raman_active": true, "kinetic_energy": "O 86%", "motion": "stretches As–O"}, {"frequency_cm-1": 928, "symmetry": "A″ (∥ b)", "relative_intensity": 0, "raman_active": true, "kinetic_energy": "B 58%, O 41%", "motion": "stretches B–O antisymmetrically"}, {"frequency_cm-1": 928, "symmetry": "A′ (⊥ b)", "relative_intensity": 81, "raman_active": true, "kinetic_energy": "B 58%, O 41%", "motion": "stretches B–O antisymmetrically"}, {"frequency_cm-1": 953, "symmetry": "A′ (⊥ b)", "relative_intensity": 21, "raman_active": true, "kinetic_energy": "O 77%", "motion": "stretches B–O"}, {"frequency_cm-1": 962, "symmetry": "A″ (∥ b)", "relative_intensity": 0, "raman_active": true, "kinetic_energy": "O 64%", "motion": "stretches As–O"}, {"frequency_cm-1": 1058, "symmetry": "A′ (⊥ b)", "relative_intensity": 47, "raman_active": true, "kinetic_energy": "B 71%, O 16%", "motion": "stretches B–F"}, {"frequency_cm-1": 1118, "symmetry": "A″ (∥ b)", "relative_intensity": 0, "raman_active": true, "kinetic_energy": "B 68%, O 18%", "motion": "stretches B–F"}, {"frequency_cm-1": 1441, "symmetry": "A′ (⊥ b)", "relative_intensity": 10, "raman_active": true, "kinetic_energy": "H 87%", "motion": "bends NH₄ groups"}, {"frequency_cm-1": 1442, "symmetry": "A″ (∥ b)", "relative_intensity": 2, "raman_active": true, "kinetic_energy": "H 87%", "motion": "bends NH₄ groups"}, {"frequency_cm-1": 1472, "symmetry": "A′ (⊥ b)", "relative_intensity": 2, "raman_active": true, "kinetic_energy": "H 87%", "motion": "bends NH₄ groups"}, {"frequency_cm-1": 1473, "symmetry": "A″ (∥ b)", "relative_intensity": 7, "raman_active": true, "kinetic_energy": "H 87%", "motion": "bends NH₄ groups"}, {"frequency_cm-1": 1527, "symmetry": "A′ (⊥ b)", "relative_intensity": 17, "raman_active": true, "kinetic_energy": "H 87%", "motion": "bends NH₄ groups"}, {"frequency_cm-1": 1540, "symmetry": "A″ (∥ b)", "relative_intensity": 0, "raman_active": true, "kinetic_energy": "H 88%", "motion": "bends NH₄ groups"}, {"frequency_cm-1": 1730, "symmetry": "A″ (∥ b)", "relative_intensity": 0, "raman_active": true, "kinetic_energy": "H 100%", "motion": "bends NH₄ groups"}, {"frequency_cm-1": 1730, "symmetry": "A′ (⊥ b)", "relative_intensity": 0, "raman_active": true, "kinetic_energy": "H 100%", "motion": "bends NH₄ groups"}, {"frequency_cm-1": 1744, "symmetry": "A′ (⊥ b)", "relative_intensity": 0, "raman_active": true, "kinetic_energy": "H 100%", "motion": "bends NH₄ groups"}, {"frequency_cm-1": 1744, "symmetry": "A″ (∥ b)", "relative_intensity": 0, "raman_active": true, "kinetic_energy": "H 100%", "motion": "bends NH₄ groups"}, {"frequency_cm-1": 3181, "symmetry": "A′ (⊥ b)", "relative_intensity": 21, "raman_active": true, "kinetic_energy": "H 91%", "motion": "stretches N–H antisymmetrically"}, {"frequency_cm-1": 3181, "symmetry": "A″ (∥ b)", "relative_intensity": 79, "raman_active": true, "kinetic_energy": "H 91%", "motion": "stretches N–H antisymmetrically"}, {"frequency_cm-1": 3192, "symmetry": "A′ (⊥ b)", "relative_intensity": 73, "raman_active": true, "kinetic_energy": "H 96%", "motion": "stretches N–H"}, {"frequency_cm-1": 3208, "symmetry": "A″ (∥ b)", "relative_intensity": 6, "raman_active": true, "kinetic_energy": "H 96%", "motion": "stretches N–H"}, {"frequency_cm-1": 3304, "symmetry": "A′ (⊥ b)", "relative_intensity": 35, "raman_active": true, "kinetic_energy": "H 94%", "motion": "stretches N–H"}, {"frequency_cm-1": 3306, "symmetry": "A″ (∥ b)", "relative_intensity": 12, "raman_active": true, "kinetic_energy": "H 94%", "motion": "stretches N–H"}, {"frequency_cm-1": 3481, "symmetry": "A′ (⊥ b)", "relative_intensity": 41, "raman_active": true, "kinetic_energy": "H 93%", "motion": "stretches N–H antisymmetrically"}, {"frequency_cm-1": 3496, "symmetry": "A″ (∥ b)", "relative_intensity": 0, "raman_active": true, "kinetic_energy": "H 92%", "motion": "stretches N–H antisymmetrically"}]}, "structure": {"cell": {"a": 4.404, "b": 8.079, "c": 12.468, "beta": 90.15}, "sites": [["N", "4a", 0, 0.1487, 0], ["H", "4a", 0.0365, 0.1545, 0.0807], ["H", "4a", 0.1773, 0.0856, -0.0357], ["H", "4a", 0.302, 0.4137, 0.4836], ["H", "4a", 0.487, 0.2334, 0.468], ["B", "4a", 0.1101, 0.16, 0.6948], ["As", "4a", 0.103, 0.4826, 0.7777], ["O", "4a", 0.2764, 0.3104, 0.7271], ["O", "4a", 0.3341, 0.0264, 0.6831], ["O", "4a", 0.3821, 0.3714, 0.2774], ["O", "4a", 0.4837, 0.0305, 0.4025], ["F", "4a", 0.4752, 0.3223, 0.0936]], "relaxed_in": "r²SCAN+rVV10", "starting_structure": "a measured one from the Crystallography Open Database"}, "ground_state": {"method": "r²SCAN+rVV10", "program": "dft", "energy_above_hull_meV_per_atom": 20, "magnetic_order": "none"}, "notes_on_the_results": {"notes": ["The second strongest line, at 928 cm⁻¹, is 81% as strong as the strongest, so a small error could make them change places.", "The Born charges, as means over directions and each element's atoms, are −0.67 for N, 0.50 for H, 2.55 for B, 3.39 for As, −1.57 for O and −1.00 for F. A line's dipole needn't follow from the mean Born charges, since their principal values run from 0.22 to 1.11 for H, from −2.70 to −0.87 for O and from −1.49 to −0.74 for F."]}, "run_times": {"this_property": ["r²SCAN+rVV10 finite-difference Γ-point phonons with their ground state (24 atoms, 50 k-points): 3.6 min on 16 vCPUs (AMD EPYC).", "r²SCAN DFPT permittivity and Born charges with their ground state (24 atoms, 50 k-points, further k-points of its own for the field's response): 15 s on 16 vCPUs (AMD EPYC).", "Together these used 62 vCPU-minutes."]}}